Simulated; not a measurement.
{"formula": "CsCuTe3", "space_group": "C2/c", "property": "relaxed structure and formation energy", "method": {"name": "r²SCAN+rVV10", "program": "dft"}, "notes": ["The values with spin–orbit coupling rest on a further run, with no atom moved. All the others leave it out.", "The hull is built from a list of measured and predicted phases of these elements, in the same method. Most of those were relaxed by a learned potential and then loosely by DFT, which in a few left the potential's cell as it was.", "In our tests the cohesive energies of 22 transition metals missed by 0.4 eV per atom on average, and a compound carries its elements' errors in proportion.", "A label such as Te1 counts that element's sites, in the structure's order.", "The formation energy is relative to bcc Cs, fcc Cu and trigonal Te.", "Our list of phases has no other structure of this formula, so none was compared.", "r²SCAN+rVV10 puts Cu's and Ag's filled d levels too high, so such a compound's gap is typically 0.6 to 1.1 eV too narrow, and can close."], "caution": "Some of these results are doubtful; see the notes after them.", "values": {"formation_energy_eV_per_atom": -0.45, "energy_above_hull_meV_per_atom": 60, "cohesive_energy_eV_per_atom": 2.93, "band_gap_eV": 0.17, "gap_is_direct": false, "least_direct_gap_eV": 0.36, "density_g_per_cm3": 5.5, "volume_Å3_per_atom": 34.98, "magnetic_order": "none", "formation_energy_with_spin_orbit_eV_per_atom": -0.448, "band_gap_with_spin_orbit_eV": 0.2, "least_direct_gap_with_spin_orbit_eV": 0.4, "dimensions_of_bonding": 3, "is_polar": false, "nearest_neighbours_Å": {"Cu–Te": 2.51, "Te–Te": 2.85, "Cs–Cu": 3.66}, "neighbours": {"Cs": "1 Cu at 3.66 Å and 10 Te at 3.82 to 4.02 Å [1 more Te at 4.75 Å]", "Cu": "4 Te (2 at 2.51 and 2 at 2.75 Å) and 1 Cs at 3.66 Å [CuTe₄, with angles of 80, 108, 141 and 157°]", "Te1": "2 Te at 2.85 Å (107° apart) and 4 Cs (2 at 3.87 and 2 at 4.02 Å)", "Te2": "2 Cu at 2.51 and 2.75 Å, 1 Te at 2.85 Å and 3 Cs (2 at 3.82 and 1 at 4.01 Å)"}, "lowest_mixture_of_other_formulas": [{"formula": "Cs2Te5", "space_group": "Cmcm", "share_of_atoms": 0.467, "formation_energy_eV_per_atom": -0.686, "structure_is_from": "the Materials Project"}, {"formula": "CsCu3Te3", "space_group": "Pm-3n", "share_of_atoms": 0.467, "formation_energy_eV_per_atom": -0.407, "structure_is_from": "Alexandria"}, {"formula": "Te", "share_of_atoms": 0.067}], "energy_above_that_mixture_meV_per_atom": 60}, "structure": {"cell": {"a": 7.145, "b": 12.467, "c": 8.035, "beta": 102.14}, "sites": [["Cs", "4e", 0, 0.1887, 0.25], ["Cu", "4e", 0, 0.4827, 0.25], ["Te", "4e", 0, 0.8074, 0.25], ["Te", "8f", 0.2189, 0.443, 0.0506]], "relaxed_in": "r²SCAN+rVV10", "before_relaxation": {"source": "a calculated one from the Alexandria database", "space_group": "C2/c", "cell": {"a": 7.235, "b": 13.454, "c": 8.062, "beta": 105.78}, "sites": [["Cs", "4e", 0, 0.1679, 0.25], ["Cu", "4e", 0, 0.4653, 0.25], ["Te", "4e", 0, 0.8048, 0.25], ["Te", "8f", 0.1989, 0.4273, 0.0444]]}}, "notes_on_the_results": {"notes": ["DFT reaches this structure both by itself and after a learned potential has taken the relaxation's first steps. No distortion of lower symmetry was looked for, except any that an order of spins or orbitals brings, so the crystal may be unstable against one.", "With a gap as narrow as this crystal's, r²SCAN+rVV10 can put the wrong valley lowest, as it does in Ge.", "Through its 4 Te, Cu shares edges with 2 Cu. That count leaves out Cs.", "No moments survive from a start with parallel spins.", "The band gap is indirect, from a point near k = (0.53, 0, 0.1) to the zone-boundary point k = (0, 1, 0). The least direct gap lies at a point near k = (0.43, 0, 0.12). Here k is in the reciprocal axes of the conventional cell.", "Spin–orbit coupling changes the gap by at most a third, and on average narrows the direct gaps by under a third of the least one, so the bands are taken not to be inverted by it."], "on_the_method": {"known_error": "On compounds with a large volume per atom in our tests, it missed measured formation enthalpies by 0.06 eV per atom and volumes by 1.7% on average. Its competing phases and elements may have used any of our builds. Put on one zero, their energies agreed within 0.13 meV per atom in nine of ten, but about one magnetic run in fifty ended in another state."}}, "run_times": {"relaxation_and_ground_state": ["The learned potential PET-MAD, first guess at the structure, which DFT may not use (10 atoms): 17 s on 4 vCPUs (AMD EPYC).", "r²SCAN+rVV10 single point, 9 runs (10 atoms): from 6 s (36 k-points, light settings) to 53 s (144 k-points) on 4 vCPUs, summing to 2.6 min.", "r²SCAN+rVV10 relaxation, 3 runs (10 atoms): from 25 s (60 k-points, 8 steps) to 47 s (108 k-points, 11 steps) on 4 vCPUs, summing to 1.9 min.", "r²SCAN+rVV10 single point with band energies (10 atoms, 80 k-points, bands at 131 k-points): 3 s on one H100 GPU.", "r²SCAN+rVV10 single point with band energies, 3 runs (10 atoms, 80 k-points): from 18 s (bands at 15 k-points) to 30 s (bands at 60 k-points) on 4 vCPUs (Intel Xeon), summing to 70 s.", "r²SCAN+rVV10+SOC single point with band energies (10 atoms, 36 k-points, bands at 14 k-points): 74 s on 4 vCPUs (Intel Xeon Platinum 8259CL).", "r²SCAN+rVV10+SOC single point with band energies (10 atoms, 36 k-points, with a search for the band edges over many further k-points): 15 s on 16 vCPUs (Intel Xeon).", "Together these used 33 vCPU-minutes and 3 s of an H100."]}}